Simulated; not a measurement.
{"formula": "Ba2YSbO6", "space_group": "Fm-3m", "property": "point defect", "of": {"defect": "Y on Sb's site"}, "method": {"name": "HSE06 supercell at one k-point, with the atoms held where r²SCAN left them after a search in PBEsol, and corrected for its size", "program": "VASP 6.6.1, with our DFT code for the band gap and the permittivities, and pydefect 0.10.1 for the correction", "known_error": "This sort of defect wasn't checked systematically, but donors' levels deeper than 0.1 eV were 0.3 eV from measured ones on average, and anion vacancies' 0.5 eV; it binds localised holes less deeply than our study in r²SCAN, by up to 2 eV in the widest gaps."}, "notes": ["This Y has no valence electron left to give once the defect's charge is −2, so at 0 the further holes are on the host's atoms, some of which may have formed a new bond. Only the nearest neighbours are listed, so longer bonds may be left out.", "The remaining notes are on the crystal's structure and ground state.", "The gap in r²SCAN is typically 20 to 30% too narrow, by our tests."], "caution": "Some of these results are doubtful; see the notes after them.", "values": {"host_band_gap_eV": 5.72, "stable_charges": [0, -2], "transition_levels": [{"charges": "0/-2", "above_valence_band_eV": 1.11, "below_conduction_band_eV": 4.61}]}, "structure": {"cell": {"a": 8.434}, "sites": [["Ba", "8c", 0.25, 0.25, 0.25], ["Y", "4a", 0, 0, 0], ["Sb", "4b", 0.5, 0.5, 0.5], ["O", "24e", 0.2639, 0, 0]], "relaxed_in": "r²SCAN", "starting_structure": "a calculated one from the Materials Project"}, "ground_state": {"method": "r²SCAN", "program": "our DFT code", "energy_above_hull_meV_per_atom": 0, "magnetic_order": "none"}, "notes_on_the_results": {"notes": ["Charges from +2 to −2 were calculated, in a supercell of 60 atoms whose images lie 10.3 Å apart. There, at one mean-value k-point, away from Γ, VASP relaxed 13 defect structures with PBEsol, and then, with r²SCAN, the best at each charge that the defect held. A relaxation stops, often at its first step in the second functional, once it is predicted to gain under 4 meV more in the first or 8 meV in the second, and that gain is counted. One that runs out of steps may have up to 50 meV left. The size correction (after Kumagai and Oba) uses a static permittivity of 22.", "VASP then ran HSE06 on five of the defect's structures and on the perfect cell, with the atoms held. Those are the states that were stable in r²SCAN or might become so, and the hybrid hasn't tested any other charge. The valence-band top is the perfect cell's highest level, moved by r²SCAN's step from its k-point to the true top, and the gap of 5.7 eV is HSE06's by our DFT code. These values leave out spin–orbit coupling, which hardly changes the ground state's gap.", "A carrier is widely spread in the hybrid. In so small a cell its exchange with itself and the size correction then make its level too deep, so that isn't settled.", "A charge of +1 isn't counted, since its last carriers are probably the band's own, which only so small a cell holds near the defect.", "As the Fermi level rises through the gap, the defect's charge seems to go from +1 to 0, then −2. (+1/0) isn't settled, and came out 0.15 eV above the valence-band top and 5.57 eV below the conduction-band bottom. (0/−2) lies 1.11 eV above the valence-band top and 4.61 eV below the conduction-band bottom. It takes more than one electron at once (negative U), and there the charge −1 lies 0.25 eV higher.", "Counting from the valence-band top, the study from r²SCAN's energies, in the same gap, has (0/−1) unsettled at 0.96 eV; (−1/−2) at 1.17 eV. That study's energy at a charge of −1 isn't plain r²SCAN's, whose self-interaction tends to spread a carrier. The trapped hole's energy is taken from its orbital, as calculated in the same structure without that carrier.", "At a charge of −2, it has 6 O at 2.20 Å, where Sb had 6 O at 1.99 Å. At a charge of 0, it has 6 O at 2.10 to 2.28 Å, where Sb had 6 O at 1.99 Å, and 2 O atoms have moved 0.9 Å off their sites. At a charge of +1, with one unpaired electron and 37% of the atoms' spin on two O, it has 6 O at 2.10 to 2.28 Å, where Sb had 6 O at 1.99 Å, and 2 O atoms have moved 0.9 to 1.0 Å off their sites.", "At a charge of +1 a carrier has a wide orbital, which in so small a cell gains up to 0.15 eV too much by exchange with itself, so it may be bound that much less. With self-interaction taken out, the study in r²SCAN traps a hole 1.17 eV from the valence-band top, at a charge of −1. Methods can differ by half an eV or more on such a carrier, even on one structure.", "HSE06 often makes so wide a gap too narrow, by a few tenths of an eV or, in the widest, by over 2 eV, so levels may lie further from one edge or both than is given, and one just inside the true gap may be missed."]}, "run_times": {"this_property": ["Our DFT code, HSE06 single point with band energies (10 atoms, 4×4×4 k-mesh, bands at 1 k-point): 16 s on 16 vCPUs (AMD EPYC).", "Our DFT code, r²SCAN single point with band energies (10 atoms, 5×5×5 k-mesh, bands at 4 k-points): 8 s on 4 vCPUs (Intel Xeon).", "Our DFT code, r²SCAN DFPT Γ-point phonons, permittivity and Born charges with their ground state (10 atoms, 4×4×4 k-mesh, further k-points of its own for the field's response): 40 s on 4 vCPUs (AMD EPYC).", "pydefect, finite-size charge corrections, 24 runs: 2 to 3 s each on 4 vCPUs, summing to 51 s.", "Its runs, timed or not, include those on the perfect crystal, and the semilocal search for the defect's structures."]}}